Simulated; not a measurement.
{"formula": "C8H8Br4", "space_group": "P2_1/c", "property": "effective masses", "method": {"name": "r²SCAN+rVV10 without spin–orbit coupling or phonons, as the bare bands' conductivity masses, averaged over each edge's carriers at 300 K", "program": "The DFT code and BoltzTraP2 26.3.1", "known_error": "We have no test on crystals of molecules or on bands as narrow as its electrons', whose masses depend strongly on the functional, and whose real carriers often hop as small polarons."}, "notes": ["A carrier's mass is the harmonic mean over directions.", "The distance to the next band is the least at one k-point, among the states within 0.1 eV of the edge.", "Coordinates of k are in the reciprocal axes of the conventional cell.", "The remaining notes are on the crystal's structure and ground state.", "In a crystal of molecules, the gap in r²SCAN+rVV10 was typically 35 to 45% narrower than by G₀W₀ in our tests."], "structure": {"cell": {"a": 6.513, "b": 12.261, "c": 8.141, "beta": 127.42}, "sites": [["C", "4e", 0.0653, 0.1077, 0.4648], ["C", "4e", 0.2103, 0.5752, 0.1397], ["C", "4e", 0.2423, 0.0088, 0.523], ["C", "4e", 0.4089, 0.6193, 0.3173], ["H", "4e", 0.0839, 0.1633, 0.3702], ["H", "4e", 0.1326, 0.1515, 0.607], ["H", "4e", 0.1915, 0.5289, 0.8805], ["H", "4e", 0.4414, 0.037, 0.6111], ["Br", "4e", 0.2389, 0.0879, 0.0587], ["Br", "4e", 0.3727, 0.7228, 0.4713]], "relaxed_in": "r²SCAN+rVV10", "starting_structure": "a measured one from the Crystallography Open Database"}, "values": {"electron_mass_mₑ": 5.1, "electron_masses_by_direction_mₑ": {"at 12° from the normal to the bc plane": 2.5, "along b": 10, "at 12° from c": 10}, "electron_density_of_states_mass_mₑ": 8.2, "effective_density_of_conduction_states_at_300_K_per_cm3": 5.9e+20, "conduction_bottom_at": "zone-boundary point k = (0, 0.5, 0.5)", "distance_to_the_next_conduction_band_eV": 0.0, "hole_mass_mₑ": 1.7, "hole_masses_by_direction_mₑ": {"at 14° from [101]": 0.91, "along b": 2.2, "along [10−1]": 3.9}, "hole_density_of_states_mass_mₑ": 1.8, "effective_density_of_valence_states_at_300_K_per_cm3": 6.3e+19, "valence_top_at": "Γ", "distance_to_the_next_valence_band_eV": 0.05}, "ground_state": {"method": "r²SCAN+rVV10", "program": "dft", "energy_above_hull_meV_per_atom": 183, "magnetic_order": "none"}, "notes_on_the_results": {"notes": ["Two bands meet at the conduction bottom, to within 5 meV."]}, "run_times": {"this_property": ["r²SCAN+rVV10 single point with band energies, 6 runs (40 atoms, 18 k-points): from 5 s (bands at 1 k-point) to 37 s (bands at 320 k-points) on 16 vCPUs (AMD EPYC), summing to 2.1 min.", "BoltzTraP2, band interpolation and Boltzmann transport (40 atoms, 5 bands, 512 irreducible k-points): 4 s on 4 vCPUs (AMD EPYC).", "Together these used 34 vCPU-minutes."]}}